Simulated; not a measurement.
{"formula": "Ti6MnCu", "space_group": "I4/mmm", "property": "a calculation that gave no result", "of": {"calculation": "magnetocrystalline anisotropy", "settings": {"functional": "r2SCAN", "self-consistent": false}}, "method": {"name": "magnetocrystalline anisotropy, for the crystal as relaxed in r²SCAN", "program": "dft"}, "caution": "The crystal's structure or ground state is in some doubt; see the notes after the results.", "structure": {"cell": {"a": 4.223, "c": 13.848}, "sites": [["Ti", "4e", 0, 0, 0.2463], ["Ti", "8g", 0, 0.5, 0.1098], ["Mn", "2a", 0, 0, 0], ["Cu", "2b", 0, 0, 0.5]], "relaxed_in": "r²SCAN", "starting_structure": "a calculated one from the Alexandria database"}, "ground_state": {"method": "r²SCAN", "program": "dft", "energy_above_hull_meV_per_atom": 62, "magnetic_order": "antiferromagnetic"}, "notes_on_the_results": {"notes": ["The anisotropy is not settled, since the spins' response to spin–orbit coupling could not be solved.", "The remaining notes are on the crystal's structure and ground state.", "DFT often gives a metal weak moments that the real one lacks, so this one's may not be real."]}, "run_times": {"this_calculation": ["r²SCAN single point with force-theorem magnetic anisotropy, stopped by an error (16 atoms, 243 k-points, spin-polarised): 49 s on 16 vCPUs (AMD EPYC)."]}}